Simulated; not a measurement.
{"property": "core-level binding energies and their shifts (XPS)", "surface": "Si(100)-(2×1), with one OH and one H on each dimer, and every OH on the same side of the row", "species": "AcOH (acetic acid), adsorbed whole. No atom of it is within bonding distance of the surface. It donates 1 hydrogen bond and accepts 1 hydrogen bond.", "structure_from": "r²SCAN+rVV10 in our DFT code relaxed it, after a search with a learned potential. It's the lowest structure found in which the adsorbate stays whole, but the search also met a lower product of a reaction. In that functional it lies at -0.78 eV from the clean slab and the free adsorbate.", "series": ["Core levels after adsorption of the carboxylic acids, RCOOH, on Si(100)-(2×1), with one OH and one H on each dimer, and every OH on the same side of the row, changing the group R", "Core levels after adsorption of AcOH on the hydroxylated (100) faces of Si and Ge, changing the share of Ge", "Core levels after adsorption of AcOH on Si(100), changing how the surface is ended"], "slab": "The slab was cut from the bulk crystal, with 7 atomic layers and an H-capped back. The lowest 2 layers and their H are held. The best arrangements from annealing with the learned potential PET-MAD-S were at most 0.01 eV lower in DFT. Here its cell has 56 Si, 28 H, 6 O and 2 C in all, on 1.18 nm², which makes 0.85 of the added species per nm². The clean face is metastable, as a rearranged form of a slab of 84 atoms lies about 0.8 eV lower in r²SCAN+rVV10.", "definition": "A binding energy is the energy that takes one electron out of that atom's core shell, with the other electrons relaxed and the nuclei held, as in the main line of an X-ray photoelectron spectrum (XPS). It counts from the clean face's vacuum level, with the substrate's own lines held where they are on the clean face, as spectra are aligned in practice. A measured spectrum counts from the sample's Fermi level, and so lies several eV lower, so it's the distances between the lines here, the substrate's included, that compare with one. A shift is this line less the other, so that a positive one is a higher binding energy. Its initial-state part is the change in the depth of the shell's Kohn–Sham level without a hole, and its final-state part is the rest, which is negative where the hole is better screened. Satellites, multiplets and vibrations are left out.", "method": "Plane-wave PAW DFT in VASP 6.6.1, in r²SCAN, HSE06 and PBEsol, all on that one structure, with a cutoff of 450 eV, real-space projectors, Gaussian smearing of 0.05 eV, a shifted 2×2 mesh, and the Coulomb kernel cut off across the vacuum. The PAW files are Si_GW, H, O and C. Each energy is the difference of two self-consistent total energies, with and without the hole (ΔSCF). The hole is spherical and has no spin, and the rest of the core is frozen. The runs have no spin. The electron leaves the slab. Our own classical correction turns the thin slab, with a hole in every cell, into a thick solid with one hole. It treats the hole as a charge in a layered dielectric (after Komsa and Pasquarello, Phys. Rev. Lett. 110, 095505, 2013), whose permittivity is the slab's own answer to a field in r²SCAN. With a hole the bands' fillings are held, with few or no empty bands, so VASP's warnings of too few bands and of their order are expected. The energy is minimised until a step gains under 3 meV, or for at most 16 steps (twice, if those still gain over 30), in PBEsol from the ground state's orbitals, and then in each other functional from the last one's. That aims at the state which grows out of the ground state, though where the hole pulls an empty level down, electrons can drift into it. HSE06 took one point of that mesh, plus r²SCAN's change from there to the whole mesh. Charges are Bader's, from critic2, and count the hole's own. They're only a rough guide to a shift, since a hole makes its atom's basin swell, and the border between two atoms of one element moves easily. So a species' gain of Bader electrons overstates what the hole draws from the slab, most of all where its atom is bonded to the surface. A bond here is a distance within about 0.4 Å of the sum of two covalent radii.", "scale": "The calculation gives only differences, so each functional is made to match one measured line of each element, which no shift depends on: O 1s at 539.9 eV in H2O gas (as given by Ozaki et al., 2016); C 1s at 290.84 eV in CH4 gas (as given by Wang and Chong, 2025); Si 2p3/2 at 107.1 eV in SiH4 gas (our estimate from the 107.3 eV that Ozaki et al., 2016 give for Si 2p, which we take for the doublet's centre).", "known_errors": "Our lab check was on bare and ended faces of Si, Ge, diamond and SiC, small organic molecules on Si and Ge, and bare III–V faces. r²SCAN missed 31 measured shifts between two lines of one element in one sample by 0.12 eV on average, or 25% of their mean size (HSE06 by 0.12 eV and PBEsol by 0.14 eV), and by 0.6 at most, and had the right sign in 24 of the 25 of 0.2 eV or more. It missed 6 distances between lines of unlike elements by 0.17 eV on average, or 0.06% (HSE06 by 0.16 eV and PBEsol by 0.24 eV), and by 0.3 at most. In a change of those from one species or surface to another it missed by 0.23 eV, or 25% of the changes' mean size. That met our own marks. On the molecules by which we chose the PAW files, r²SCAN's shifts differed on average from those of all-electron PySCF, whose whole core relaxes, by 0.03 eV for O (2%; 8 molecules; 0.05 eV in the final-state part alone), 0.05 eV for C (1%; 10 molecules; 0.03 eV in the final-state part alone) and 0.18 eV for Si (7%; 6 molecules; 0.11 eV in the final-state part alone). In tests on a few insulators and semiconductors, a line moved by 0.03 eV on average and 0.16 at most with the holes twice as far apart, at the same coverage (21 holes, in PBEsol); by 0.03 eV on average and 0.10 at most with a thicker slab (9 holes, in PBEsol); by 0.01 eV on average and 0.08 at most with a finer k-mesh (15 holes, in PBEsol); by 0.03 eV on average and 0.13 at most with a cutoff of 600 eV and exact projectors (9 holes, in r²SCAN). No shift of a surface species from a free molecule was checked against measurements, and such a one also has the error of the face's vacuum level. The lines are for this coverage, and include the field of the species in the other cells. In three PBEsol tests outside metals, a quarter of the coverage moved a line by 0.14 to 0.37 eV, or 14 to 27% of the species' change to the vacuum level. A line also depends on its structure: bonds 0.02 Å shorter moved one molecule's Hf 4f by 0.22 eV.", "substrate": {"about": "Its own lines are of a hole on one atom near the clean slab's middle, which is only 6 Å under its outermost atoms, moved by their initial-state shifts to the mean of that element's atoms there.", "binding_energy_eV": {"Si 2p3/2": {"r²SCAN": 103.57, "HSE06": 103.68, "PBEsol": 103.71}}, "standard_deviation_of_those_atoms'_levels_in_r²SCAN_eV": {"Si": 0.15}, "electronic_permittivity_in_the_slab's_middle_in_r²SCAN": 11.3, "change_of_the_vacuum_level_from_the_clean_face's_in_r²SCAN_eV": -0.09}, "lines": [{"line": "O 1s", "atom": "O1", "which_is": "O in AcOH (which has no bond to the surface), bonded to C", "atoms_like_it_with_itself": 1, "bond_lengths_ang": {"C": [1.22]}, "hydrogen_bonds": ["accepted from O, 1.73 Å from the H"], "height_over_the_clean_face's_outermost_heavy_atom_ang": 0.4, "binding_energy_eV": {"r²SCAN": 536.64, "HSE06": 536.63, "PBEsol": 536.65}, "shifts": [{"from": "free AcOH's O bonded to C", "eV": {"r²SCAN": -1.55, "HSE06": -1.57, "PBEsol": -1.61}, "initial-state_part_in_r²SCAN_eV": 0.18, "final-state_part_in_r²SCAN_eV": -1.73}], "in_r²SCAN": {"bader_charge_without_and_with_the_hole_e": [-1.25, -0.71], "species'_gain_of_bader_electrons_with_the_hole": 0.1, "correction_for_the_hole's_images_already_included_eV": 2.98}}, {"line": "C 1s", "atom": "C2", "which_is": "C in AcOH (which has no bond to the surface), bonded to 2 O and C", "atoms_like_it_with_itself": 1, "bond_lengths_ang": {"O": [1.22, 1.32], "C": [1.5]}, "height_over_the_clean_face's_outermost_heavy_atom_ang": 1.3, "doubt": "Its energy was slow to settle, probably as electrons drifted into a level that the hole pulls down. So every functional's value may include some or all of that transfer, and a measured line may be split, or lie higher. The hole draws much of an electron from the slab, although its species has no bond to the surface. That state may be weak in a spectrum, whose main line would then lie higher.", "binding_energy_eV": {"r²SCAN": 292.92, "HSE06": 293.26, "PBEsol": 292.83}, "shifts": [{"from": "free AcOH's C bonded to 2 O and C", "eV": {"r²SCAN": -2.34, "HSE06": -2.22, "PBEsol": -2.34}, "initial-state_part_in_r²SCAN_eV": 0.24, "final-state_part_in_r²SCAN_eV": -2.58}], "in_r²SCAN": {"bader_charge_without_and_with_the_hole_e": [1.64, 0.4], "species'_gain_of_bader_electrons_with_the_hole": 0.48, "correction_for_the_hole's_images_already_included_eV": 2.72}}, {"line": "O 1s", "atom": "O3", "which_is": "O in AcOH (which has no bond to the surface), bonded to H and C", "atoms_like_it_with_itself": 1, "bond_lengths_ang": {"H": [1.0], "C": [1.32]}, "hydrogen_bonds": ["donated to O, 1.65 Å from the H"], "height_over_the_clean_face's_outermost_heavy_atom_ang": 1.6, "binding_energy_eV": {"r²SCAN": 538.09, "HSE06": 538.11, "PBEsol": 538.04}, "shifts": [{"from": "free AcOH's O bonded to H and C", "eV": {"r²SCAN": -2.04, "HSE06": -2.04, "PBEsol": -2.1}, "initial-state_part_in_r²SCAN_eV": -0.26, "final-state_part_in_r²SCAN_eV": -1.78}], "in_r²SCAN": {"bader_charge_without_and_with_the_hole_e": [-1.22, -0.73], "species'_gain_of_bader_electrons_with_the_hole": 0.12, "correction_for_the_hole's_images_already_included_eV": 3.03}}, {"line": "C 1s", "atom": "C4", "which_is": "C in AcOH (which has no bond to the surface), bonded to 3 H and C", "atoms_like_it_with_itself": 1, "bond_lengths_ang": {"H": [1.09, 1.09, 1.09], "C": [1.5]}, "height_over_the_clean_face's_outermost_heavy_atom_ang": 2.2, "binding_energy_eV": {"r²SCAN": 290.2, "HSE06": 290.25, "PBEsol": 290.13}, "shifts": [{"from": "free AcOH's C bonded to 3 H and C", "eV": {"r²SCAN": -1.38, "HSE06": -1.35, "PBEsol": -1.43}, "initial-state_part_in_r²SCAN_eV": 0.0, "final-state_part_in_r²SCAN_eV": -1.38}], "in_r²SCAN": {"bader_charge_without_and_with_the_hole_e": [-0.04, -1.12], "species'_gain_of_bader_electrons_with_the_hole": 0.08, "correction_for_the_hole's_images_already_included_eV": 3.21}}], "agreement_of_the_functionals": {"shifts_whose_sign_they_agree_on": 4, "shifts_whose_sign_they_disagree_on": 0, "their_mean_span": "0.08 eV, or 4% of the shifts' mean size"}, "clean_face's_top_atoms'_binding_energies_in_r²SCAN_eV": ["O bonded to H and Si, 0.0 Å deep: 536.60"], "structure": {"about": "In Å, with z along the outward normal. The atoms with lines are numbered, and the rest of the species and the slab's nearest atoms follow.", "cell_ang": [[10.872, 0.0, 0.0], [0.0, 10.872, 0.0], [0.0, 0.0, 24.0]], "atoms": ["O1 0.00 0.00 0.00", "C2 0.17 0.76 0.95", "O3 1.35 1.24 1.28", "C4 -0.94 1.26 1.82", "H -0.58 1.49 2.82", "H -1.75 0.53 1.85", "H -1.33 2.18 1.37", "H 2.03 0.90 0.62", "O 3.30 0.53 -0.37", "H 0.06 -1.73 -0.09", "H 3.95 1.23 -0.18", "H -2.72 0.48 -0.50", "H 0.12 3.24 -0.50", "O 0.18 -2.67 -0.31", "Si 3.51 -0.11 -1.91", "Si 0.71 -2.92 -1.86"]}, "run_times": ["the ground state of a slab in VASP, in PBEsol and then r²SCAN, with its answer to a field (92 atoms): 715 s on 16 vCPUs (AMD EPYC).", "the ground state of a slab in VASP, in PBEsol and then r²SCAN and then HSE06 (92 atoms): 704 s on 16 vCPUs (Intel Xeon).", "a core hole of a slab in VASP, in PBEsol and then r²SCAN, 4 runs (92 atoms): 229 to 465 s each on 16 vCPUs (AMD EPYC, Intel Xeon).", "a core hole of a slab in VASP, in PBEsol and then r²SCAN and then HSE06, 4 runs (92 atoms): 416 to 648 s each on 16 vCPUs (AMD EPYC)."]}